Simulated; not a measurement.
{"formula": "Tm6UO12", "space_group": "R-3", "property": "point defect", "of": {"defect": "interstitial O"}, "method": {"name": "r²SCAN supercell at one k-point, searched from several starting structures in PBEsol, corrected for its size, and set against HSE06's band edges", "program": "VASP 6.6.1, with our DFT code for the band edges and the permittivity, and pydefect 0.10.1 for the correction"}, "notes": ["Charges from +2 to −2 were calculated, in a supercell of 76 atoms whose images lie 9.8 Å apart. There, at one mean-value k-point, away from Γ, VASP relaxed 16 defect structures with PBEsol, and then, with r²SCAN, the best at each charge that the defect held. A relaxation stops, often at its first step in the second functional, once it is predicted to gain under 4 meV more in the first or 8 meV in the second, and that gain is counted. One that runs out of steps may have up to 50 meV left. The size correction (after Kumagai and Oba) uses a static permittivity of 13.9 to 15.1 by axis.", "The remaining notes are on the crystal's structure and ground state.", "Tm is calculated as trivalent, with its 4f electrons held in the core, so their moment and levels are left out. Its PAW file is pslibrary's, regenerated with an added f projector that was set by agreement with VASP.", "Tm's empty 4f level may really lie below the conduction band, and narrow the gap.", "Where empty 5f levels set the gap, that in r²SCAN can be far narrower than a hybrid functional's, and we haven't tested it against measurement.", "With spin–orbit coupling a gap in r²SCAN is usually too narrow, so it needn't be nearer the real one than the gap without.", "The ground state's values with spin–orbit coupling are our DFT code's without it, plus the changes that VASP finds in r²SCAN, since our DFT code can't add it with our PAW files that hold 4f electrons in the core."], "caution": "Some of these results are doubtful; see the notes after them.", "structure": {"cell": {"a": 9.787, "c": 9.18}, "sites": [["Tm", "18f", 0.0356, 0.2499, 0.6403], ["U", "3a", 0, 0, 0], ["O", "18f", 0.029, 0.2187, 0.3964], ["O", "18f", 0.0331, 0.1976, 0.8851]], "relaxed_in": "r²SCAN", "starting_structure": "a calculated one from the Open Quantum Materials Database"}, "values": {"host_band_gap_eV": 3.72, "stable_charges": [1, 0, -2], "transition_levels": [{"charges": "+1/0", "above_valence_band_eV": 0.95, "below_conduction_band_eV": 2.77}, {"charges": "0/-2", "above_valence_band_eV": 1.65, "below_conduction_band_eV": 2.07}], "formation_energy_with_fermi_level_at_valence_band_top_eV": {"+1": 1.33, "0": 2.28, "-2": 5.57}, "formation_energy_with_fermi_level_in_mid_gap_eV": 1.85, "growth_for_these_energies": {"favours_the_defect": "most", "chemical_potentials_from_elements_at_0_K_eV": {"O": -1.1}, "in_equilibrium_with": ["O₂ gas at 1000 K and 1 bar"]}, "opposite_growth": {"chemical_potentials_from_elements_at_0_K_eV": {"O": -3.18}, "in_equilibrium_with": ["solid Tm₂O₃ from the Materials Project", "solid TmUO₄ (structure by analogy)"], "adds_to_formation_energy_eV": 2.08}, "unpaired_electrons": {"+1": 1, "0": 0, "-2": 0}}, "ground_state": {"method": "r²SCAN", "program": "our DFT code", "energy_above_hull_meV_per_atom": 0, "magnetic_order_without_4f_moments": "none"}, "notes_on_the_results": {"notes": ["Aligned by the mean electrostatic potential, HSE06's valence-band top lies 0.73 eV below r²SCAN's, and its conduction-band bottom 0.88 eV above r²SCAN's, whose gap is 2.11 eV with the supercell's settings. These values leave out spin–orbit coupling, which narrows the ground state's gap by 0.18 eV. The 4f electrons of Tm are held in the core, so any band edge, level or trapping that they would bring is left out. Unless it is said below, a deep level stays put while those edges move, so its depth changes by that edge's shift.", "The level (0/−2) takes more than one electron at once (negative U), and there the charge −1 lies 0.31 eV higher with its hole self-trapped (and its self-interaction taken out).", "At a charge of −2, it has 3 Tm at 2.22 Å, 1 U at 2.21 Å and 6 O at 2.52 to 2.60 Å. At a charge of 0, it has 1 O at 1.50 Å. At a charge of +1, with one unpaired electron and 64% of the atoms' spin on two O, it has 1 O at 1.40 Å.", "From its element at 0 K, whatever else that would form, it costs 1.10 eV less.", "The following capture's numbers are only for information, and aren't settled, since one of its two states is never stable. At a charge of −1 the defect can capture an electron from the conduction-band bottom, which frees 2.38 eV. The atoms then move, by 3.7 amu^½ Å in mass-weighted distance, and give 1.22 eV to phonons, so the emission peaks at 1.17 eV. Of that relaxation, 0.31 eV is the correction for the cell's size, mostly for the ions' polarisation beyond it. The motion and its forces are only those within the cell. By the forces that set off that motion, the phonons' mean energy is 49 meV, and so the Huang–Rhys factor is 25. That makes the band 0.57 eV wide at half its height in the cold, and 0.67 eV at 300 K. The two states' parabolas cross 0.28 eV up, which is the classical barrier to capture without light. Any error in HSE06's gap passes into these energies. This capture is at the level (−1/−2), 1.33 eV above the valence-band top and 2.38 eV below the conduction-band bottom. That isn't among the levels above, since the state at a charge of −1 misses being stable by 0.31 eV where it comes nearest. In that state the hole traps itself. It is shared by two O, which close from 2.60 to 2.34 Å and hold 42% and 24% of its orbital.", "Much of the conduction-band bottom lies on U, whose 5f levels r²SCAN misplaces, so the defect's levels are less sure than usual.", "With the Fermi level at the valence-band top, the formation energy is 2.45 eV at a charge of +2 and 4.24 eV at −1. By these runs those charges are never stable, and in a larger cell the defect may not keep +2.", "O₂ is taken as no richer than at 1000 K and 1 bar, and all else is at 0 K. With the Fermi level less than 0.93 eV below the conduction-band bottom its energy is below zero, so it would form until it had pushed the Fermi level back.", "Each charge's spin was chosen at a k-point that splits degenerate levels, and in PBEsol unless another came close there, so a higher one may be the true one. Only its likeliest places were calculated, so a lower one may have been missed. Only the nearest neighbours are listed, so longer bonds may be left out. HSE06 often makes so wide a gap too narrow, by a few tenths of an eV or, in the widest, by over 2 eV, so levels may lie further from one edge or both than is given, and one just inside the true gap may be missed. The edges' error also passes into the formation energies of charged states, and of those with a shallow or localised carrier.", "The remaining notes are on the crystal's structure and ground state.", "The ground state's band edges weren't searched for again with spin–orbit coupling, so its gap with that may be too wide."], "on_the_method": {"known_error": "This sort of defect wasn't checked systematically, but donors' levels deeper than 0.1 eV were 0.4 eV from measured ones on average, and anion vacancies' 0.6 eV; formation energies were 0.5 eV off for Schottky and Frenkel pairs, nearly all in halides, and a like calculation of neutral oxygen vacancies was 0.8 eV off."}}, "run_times": {"this_property": ["Our DFT code, r²SCAN single point (19 atoms, 54 k-points): 11 s on 4 vCPUs (AMD EPYC).", "Our DFT code, HSE06 single point with band energies (19 atoms, 54 k-points, bands at 1 k-point): 93 s on 16 vCPUs (AMD EPYC).", "Our DFT code, r²SCAN single point with band energies (19 atoms, 100 k-points, bands at 4 k-points): 16 s on 4 vCPUs (AMD EPYC).", "Our DFT code, r²SCAN DFPT Γ-point phonons, permittivity and Born charges with their ground state (19 atoms, 81 k-points, 200-point k-mesh for the field's response in a reduced basis): 10 min on 16 vCPUs (AMD EPYC).", "pydefect, finite-size charge corrections, 23 runs: 2 to 3 s each on 4 vCPUs, summing to 54 s.", "Its runs, timed or not, include those on the perfect crystal, and any on an element, but not those behind its hull of competing phases."]}}